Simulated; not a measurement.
{"material": "amorphous Ta₂O₅", "defect": "interstitial Cu", "method": "These results are calculated by density functional theory, in the hybrid HSE06 unless a key names another functional. The film is modelled by 6 periodic cells, with no surface, which were chosen from 8 for a low energy and a wide gap. First the learned potential PET-MAD-S 1.6 quenched them from the melt at about 70 K/ps, with springs to keep hot anions from pairing. r²SCAN then aged each by keeping whichever of over 100 local disturbances lowered it, and r²SCAN+rVV10 relaxed it to zero stress. Plain r²SCAN then relaxed its atoms once more. Each site is a random hollow of a cell. The film only relaxes about the defect, and isn't melted or annealed with it, so an impurity that was there during growth may be bonded otherwise. The search can move the defect by a bond or more, and to another place at each charge. Our plane-wave PAW DFT code relaxed each charge at fixed volume and spin, first in r²SCAN (500 eV) from distorted starts and from the neighbouring charges' structures, and then in HSE06 (450 eV) from the best of those, at Γ. Spin–orbit coupling and zero-point motion are left out. Charged cells have Kumagai and Oba's correction, and vertical levels that of Gake et al., both in our own code, with the film's dielectric constants from perturbation theory in r²SCAN, at Γ in one to three of its cells.", "known_error": "In our tests, mostly on vacancies, H and main-group guests in oxides and nitrides, a site's thermodynamic level in HSE06 moved by 0.05 eV in VASP at the same structures (root mean square), by 0.2 in a cell four times as large, and by 0.2 with 60% more starts, which moved a mean of six sites by 0.1. Most hardly moved, and a few by 1 eV or more. Those starts moved HSE06's vertical levels by 0.4 eV, and formation energies in both HSE06 and r²SCAN by 0.2, apart from two sites in Si₃N₄. Where we compared them, HSE06's gaps of such cells lay from about 1.5 eV under measured ones (SiO₂ and AlN) to about 1 over (Nb₂O₅), so whether a level near an edge is in a real film's gap isn't settled.", "check_against_measurements": "In HSE06, eleven vertical levels in amorphous oxides were 0.9 eV from measured absorption, photoemission and detrapping energies (root mean square), which misses our bar of 0.6, though an absorption also has the attraction that these leave out. The error in a change was 1.2 eV, against 2.1 for predicting none. HSE06's thermodynamic levels in two silicate glasses failed against redox potentials in melts: under 80% of pairs were in order, and changes were worse than predicting none. A melt compensates each charge and these cells don't, and the errors follow the defect's charge, by about 1 eV for each unit.", "definitions": "A level is the Fermi level at which two relaxed charges are equal in energy, whatever barrier lies between them. A vertical level keeps the atoms of its first charge, and has no attraction between electron and hole. Each method's edges are its own highest filled and lowest empty levels of the same cell with nothing added. They can be tail states, and they and the film's own traps can lie on the miscoordinated atoms that a fast quench leaves. U is the level at which a charge gains an electron less that at which it loses one. It is given only at sites where every carrier is on or beside the defect, and the spin on the Cu changes in both steps with no bond between anions made or broken, so its mean needn't be the difference of the mean levels. A carrier counts as spread if under about half of it lies in a sphere of 15 atoms' volume. So small a cell can't hold a shallow, hydrogen-like state. A state with no unpaired electron is spin-restricted. Each method has its own state of each charge, which is the lowest that it found, except that one with a spread carrier has to be 0.7 eV lower to count, and one with a carrier trapped elsewhere 0.5 eV. Charges that weren't tried can be lower, as the film itself can trap further carriers. A bond is any contact within 0.45 Å of the covalent radii's sum that no third atom bridges at over 80°. Formation energies have the Fermi level at the method's own valence edge, and exchange atoms with fcc Cu. They leave out what the glass itself gained, where undoing the defect shows a gain. If the Cu held all the change, its formal valence would be the charge. An atom's spin or share is that in its Voronoi cell.", "charges_tried": ["+3", "+2", "+1", "0", "−1"], "site": "6 of 6", "place_angstrom": [1.02, 4.65, 1.21], "the_host_cells_atoms_by_number_of_bonds_in_r2scan": {"O": {"2": 54, "3": 21}, "Ta": {"4": 1, "5": 9, "6": 18, "7": 2}}, "structure_before_relaxing_made_from_the_r2scan_host": {"lattice_angstrom": [[11.771, -0.259, -0.158], [-0.258, 11.714, 0.072], [-0.147, 0.063, 10.835]], "positions_angstrom": {"O1": [6.88, 5.65, 2.78], "O2": [3.8, 0.93, 8.19], "O3": [10.75, 1.14, 3.87], "O4": [6.19, 8.53, 7.12], "O5": [8.62, 11.17, 3.33], "O6": [0.07, 5.25, 7.31], "O7": [11.25, 5.93, 4.68], "O8": [5.7, 2.17, 9.89], "O9": [7.59, 6.25, 7.73], "O10": [4.79, 5.9, 7.98], "O11": [0.36, 3.97, 9.86], "O12": [8.88, 4.71, 0.42], "O13": [8.34, 9.63, 6.53], "O14": [4.68, 4.22, 3.54], "O15": [10.03, 8.7, 3.91], "O16": [6.92, 3.32, 1.42], "O17": [3.72, 3.0, 0.75], "O18": [0.02, 7.33, 10.18], "O19": [7.99, 8.76, 2.0], "O20": [2.47, 4.02, 6.28], "O21": [2.38, 10.32, 9.46], "O22": [5.54, 10.63, 3.24], "O23": [1.29, 1.76, 7.26], "O24": [2.24, 11.01, 6.67], "O25": [1.93, 5.25, 3.95], "O26": [4.18, 1.75, 5.39], "O27": [5.2, 10.63, 8.81], "O28": [0.22, 9.36, 5.98], "O29": [8.71, 3.28, 3.51], "O30": [5.91, 9.42, 0.52], "O31": [2.63, 3.12, 8.89], "O32": [11.24, 0.87, 9.79], "O33": [4.19, 6.58, 5.5], "O34": [7.0, 7.18, 4.82], "O35": [10.67, 11.43, 1.7], "O36": [6.95, 1.12, 4.34], "O37": [3.32, 9.97, 1.47], "O38": [2.08, 2.46, 3.25], "O39": [4.24, 0.28, 0.14], "O40": [1.94, 1.11, 10.06], "O41": [7.75, 3.27, 7.35], "O42": [1.88, 0.48, 1.67], "O43": [-0.07, 3.37, 5.35], "O44": [5.27, 11.01, 6.23], "O45": [9.28, 1.61, 5.73], "O46": [8.77, 1.92, 9.84], "O47": [9.37, 9.86, 0.3], "O48": [9.12, 7.62, 10.1], "O49": [10.74, 8.2, 1.55], "O50": [4.25, 6.86, 3.08], "O51": [7.81, 0.35, 7.66], "O52": [9.7, 5.87, 2.59], "O53": [6.9, 6.97, 10.6], "O54": [10.74, 9.3, 8.57], "O55": [1.86, 6.74, 6.01], "O56": [1.03, 7.52, 3.08], "O57": [8.87, 1.57, 1.63], "O58": [0.51, 10.06, 0.28], "O59": [6.21, 4.84, 5.71], "O60": [0.43, 10.75, 3.52], "O61": [9.99, 5.4, 8.98], "O62": [2.64, 8.86, 4.65], "O63": [4.86, 3.24, 7.58], "O64": [4.79, 1.31, 2.74], "O65": [1.16, 0.84, 4.98], "O66": [9.68, 7.58, 6.49], "O67": [11.65, 2.16, 1.5], "O68": [6.76, 0.35, 0.83], "O69": [10.55, 11.29, 6.5], "O70": [6.91, 4.48, 9.39], "O71": [3.49, 8.67, 7.61], "O72": [2.02, 6.32, 8.67], "O73": [3.15, 11.3, 4.21], "O74": [10.78, 2.15, 7.67], "O75": [7.52, 9.66, 9.23], "Ta76": [7.51, 8.73, 10.9], "Ta77": [8.28, 4.61, 2.24], "Ta78": [7.33, 2.0, 0.21], "Ta79": [5.55, 5.86, 4.2], "Ta80": [9.51, 9.79, 2.37], "Ta81": [8.82, 1.89, 7.7], "Ta82": [6.67, 10.31, 7.66], "Ta83": [0.74, 2.27, 9.05], "Ta84": [7.74, 7.66, 6.42], "Ta85": [3.79, 2.84, 2.63], "Ta86": [1.61, 10.39, 4.97], "Ta87": [8.26, 5.8, 9.72], "Ta88": [5.14, 0.19, 4.53], "Ta89": [2.67, 7.04, 4.08], "Ta90": [10.46, 1.18, 0.57], "Ta91": [0.7, 1.01, 3.05], "Ta92": [11.39, 1.3, 5.82], "Ta93": [3.27, 2.45, 6.86], "Ta94": [0.82, 4.99, 5.5], "Ta95": [3.26, 6.86, 7.36], "Ta96": [0.15, 5.69, 9.08], "Ta97": [8.71, 1.35, 3.82], "Ta98": [3.45, 10.6, 8.03], "Ta99": [10.39, 9.36, 6.75], "Ta100": [3.81, 2.0, 9.96], "Ta101": [5.1, 10.8, 1.44], "Ta102": [10.8, 8.6, 10.43], "Ta103": [10.94, 7.14, 3.25], "Ta104": [6.14, 4.61, 7.6], "Ta105": [2.13, 10.98, 0.42], "Cu106": [1.02, 4.65, 1.21]}}, "gap_in_hse06_ev": 4.88, "gap_in_r2scan_ev": 3.79, "levels": [{"charges": "+3/+2", "above_valence_edge_in_hse06_ev": 0.75, "below_conduction_edge_in_hse06_ev": 4.12, "above_valence_edge_in_r2scan_ev": 0.48}, {"charges": "+2/+1", "above_valence_edge_in_hse06_ev": 2.12, "below_conduction_edge_in_hse06_ev": 2.76, "above_valence_edge_in_r2scan_ev": 1.32}, {"charges": "+1/0", "above_valence_edge_in_hse06_ev": 4.52, "below_conduction_edge_in_hse06_ev": 0.36, "above_valence_edge_in_r2scan_ev": 3.72}, {"charges": "0/−1", "above_valence_edge_in_hse06_ev": 4.1, "below_conduction_edge_in_hse06_ev": 0.78, "above_valence_edge_in_r2scan_ev": 3.22}, {"charges": "+1/−1", "above_valence_edge_in_hse06_ev": 4.31, "below_conduction_edge_in_hse06_ev": 0.57, "above_valence_edge_in_r2scan_ev": 3.47}], "vertical_levels": [{"from_charge": "+3", "to_charge": "+2", "above_valence_edge_in_hse06_ev": 2.03, "below_conduction_edge_in_hse06_ev": 2.85}, {"from_charge": "+2", "to_charge": "+1", "above_valence_edge_in_hse06_ev": 3.54, "below_conduction_edge_in_hse06_ev": 1.33}, {"from_charge": "+1", "to_charge": "+2", "above_valence_edge_in_hse06_ev": 0.34, "below_conduction_edge_in_hse06_ev": 4.54}, {"from_charge": "0", "to_charge": "+1", "above_valence_edge_in_hse06_ev": 3.21, "below_conduction_edge_in_hse06_ev": 1.67}, {"from_charge": "−1", "to_charge": "0", "above_valence_edge_in_hse06_ev": 2.86, "below_conduction_edge_in_hse06_ev": 2.02}], "u_by_charge_in_hse06_ev": {"+2": 1.36, "+1": 2.41, "0": -0.42}, "states_in_hse06": [{"charge": "+3", "unpaired_electrons": 0, "carriers": "on or beside the defect", "lowest_of_the_charges_tried_at_fermi_levels": "below 0.75 eV", "formation_energy_in_r2scan_ev": -3.16, "correction_included_in_hse06_ev": 0.98, "bonds_of_the_added_Cu": "O at 1.80, O at 1.81, O at 1.83, O at 1.88, O at 2.28 Å", "other_minima": [{"uncorrected_energy_over_this_in_hse06_ev": -0.07, "unpaired_electrons": 2, "carriers": "some trapped elsewhere in the film"}, {"uncorrected_energy_over_this_in_hse06_ev": 0.2, "unpaired_electrons": 2}], "unpaired_electrons_tried_in_either_method": [0, 2], "starts": {"HSE06": 3, "r²SCAN": 22}, "largest_force_ev_per_angstrom": 0.024, "relaxed_positions_of_atoms_that_moved_over_0.15_angstrom": {"O1": [7.11, 5.48, 2.9], "O2": [3.69, 0.99, 8.46], "O3": [10.77, 0.92, 3.99], "O5": [8.48, 11.09, 3.4], "O6": [0.2, 5.07, 7.39], "O8": [5.47, 2.45, 10.13], "O9": [7.61, 6.26, 7.57], "O11": [0.25, 4.08, 9.97], "O12": [8.73, 5.02, 0.35], "O15": [9.94, 8.48, 3.98], "O16": [7.22, 3.18, 1.37], "O17": [3.36, 2.86, 1.12], "O18": [0.12, 7.39, 10.28], "O19": [7.92, 8.66, 1.83], "O20": [2.4, 3.73, 6.24], "O21": [2.17, 10.41, 9.49], "O22": [5.6, 10.59, 3.1], "O23": [1.21, 1.7, 7.41], "O24": [2.66, 11.39, 6.67], "O25": [2.0, 5.13, 4.01], "O26": [4.02, 1.86, 5.04], "O28": [0.45, 9.52, 6.44], "O29": [9.0, 2.98, 3.17], "O30": [5.81, 9.37, 0.39], "O31": [2.51, 3.15, 8.97], "O32": [11.05, 0.89, 9.67], "O35": [10.74, 10.98, 2.19], "O37": [3.32, 9.76, 1.34], "O38": [1.83, 2.43, 3.1], "O39": [4.05, 0.26, 0.18], "O40": [1.65, 1.43, 10.49], "O41": [7.63, 3.35, 7.06], "O42": [2.02, 0.15, 1.99], "O44": [5.52, 11.05, 6.06], "O46": [8.4, 2.24, 9.48], "O47": [9.35, 10.12, 0.4], "O48": [9.11, 7.75, 10.21], "O51": [7.8, 0.44, 7.53], "O52": [10.02, 5.64, 2.51], "O53": [6.8, 7.17, 10.14], "O54": [10.66, 9.38, 8.75], "O55": [1.92, 6.58, 6.04], "O57": [9.05, 1.14, 0.96], "O58": [0.27, 10.34, 0.32], "O60": [0.59, 10.45, 3.87], "O61": [10.02, 5.63, 8.9], "O62": [2.66, 8.71, 4.81], "O63": [4.79, 3.1, 7.4], "O66": [9.74, 7.69, 6.6], "O67": [11.75, 1.45, 1.45], "O68": [6.65, 0.27, 0.61], "O70": [6.91, 4.56, 9.23], "O73": [3.26, 11.16, 4.24], "O75": [7.57, 9.91, 9.22], "Ta76": [7.44, 8.82, 10.73], "Ta77": [8.47, 4.53, 2.16], "Ta78": [7.33, 1.93, 0.07], "Ta80": [9.33, 9.61, 2.57], "Ta81": [8.71, 2.03, 7.61], "Ta82": [6.73, 10.4, 7.55], "Ta83": [0.55, 2.41, 9.07], "Ta85": [3.82, 2.72, 3.16], "Ta86": [1.83, 10.28, 5.24], "Ta87": [8.19, 5.93, 9.55], "Ta88": [5.25, 0.11, 4.37], "Ta90": [10.51, 0.18, 0.45], "Ta91": [0.64, 0.58, 3.27], "Ta93": [3.21, 2.21, 6.8], "Ta98": [3.43, 10.6, 8.19], "Ta99": [10.46, 9.42, 6.94], "Ta100": [3.66, 2.08, 10.07], "Ta104": [6.04, 4.53, 7.51], "Ta105": [2.1, 10.86, 0.53], "Cu106": [1.65, 2.29, 1.29]}}, {"charge": "+2", "unpaired_electrons": 1, "carriers": "on or beside the defect", "lowest_of_the_charges_tried_at_fermi_levels": "above 0.75 eV and below 2.12 eV", "formation_energy_in_r2scan_ev": -2.68, "correction_included_in_hse06_ev": 0.61, "bonds_of_the_added_Cu": "O at 1.88, O at 2.03, O at 2.03, O at 2.12 Å", "atoms_with_most_spin": [{"atom": "Cu106", "spin": 0.72}, {"atom": "O38", "spin": 0.11, "from_the_added_atom_angstrom": 2.0, "bonds": "Ta at 1.91, Cu at 2.03, Ta at 2.17 Å"}], "unpaired_electrons_tried_in_either_method": [1], "starts": {"HSE06": 2, "r²SCAN": 18}, "largest_force_ev_per_angstrom": 0.021, "relaxed_positions_of_atoms_that_moved_over_0.15_angstrom": {"O6": [0.2, 5.0, 7.46], "O8": [5.54, 2.41, 10.06], "O11": [0.41, 3.85, 10.1], "O12": [8.86, 5.02, 0.41], "O16": [7.1, 3.38, 1.36], "O17": [3.32, 3.09, 0.8], "O18": [0.26, 7.17, 10.41], "O19": [8.02, 8.71, 1.82], "O29": [8.84, 3.26, 3.38], "O32": [11.11, 0.78, 9.7], "O35": [10.73, 11.21, 1.91], "O38": [1.83, 2.6, 3.01], "O44": [5.4, 11.03, 6.1], "O46": [8.64, 1.78, 9.73], "O47": [9.11, 10.48, 0.42], "O48": [9.19, 7.82, 10.19], "O51": [7.76, 0.39, 7.5], "O52": [9.86, 5.84, 2.59], "O53": [6.9, 7.17, 10.25], "O54": [10.9, 9.17, 8.65], "O57": [8.87, 1.45, 1.51], "O60": [0.57, 10.62, 3.55], "O61": [10.13, 5.57, 9.02], "O64": [4.69, 1.43, 2.73], "O67": [11.53, 1.75, 1.34], "O68": [6.65, 0.42, 0.76], "O70": [7.06, 4.53, 9.34], "O75": [7.61, 9.84, 9.14], "Ta76": [7.48, 8.88, 10.75], "Ta87": [8.3, 5.95, 9.63], "Ta90": [10.2, 0.57, 0.42], "Ta91": [0.62, 0.8, 3.04], "Ta96": [0.25, 5.57, 9.19], "Ta102": [11.01, 8.41, 10.47], "Cu106": [1.31, 2.98, 1.09]}}, {"charge": "+1", "unpaired_electrons": 0, "carriers": "on or beside the defect", "lowest_of_the_charges_tried_at_fermi_levels": "above 2.12 eV and below 4.31 eV", "formation_energy_in_r2scan_ev": -1.36, "correction_included_in_hse06_ev": 0.25, "bonds_of_the_added_Cu": "O at 1.92, O at 1.96, O at 2.38 Å", "other_minima": [{"uncorrected_energy_over_this_in_hse06_ev": 0.13, "unpaired_electrons": 0}], "unpaired_electrons_tried_in_either_method": [0, 2], "starts": {"HSE06": 2, "r²SCAN": 14}, "largest_force_ev_per_angstrom": 0.021, "relaxed_positions_of_atoms_that_moved_over_0.15_angstrom": {"O5": [8.59, 11.11, 3.47], "O8": [5.57, 2.29, 9.97], "O12": [9.15, 4.76, 0.35], "O16": [7.1, 3.4, 1.28], "O17": [3.58, 3.07, 0.81], "O18": [0.28, 7.22, 10.34], "O26": [4.19, 1.7, 5.54], "O29": [8.83, 3.27, 3.38], "O32": [11.13, 0.73, 9.71], "O35": [10.74, 11.27, 1.9], "O38": [1.9, 2.52, 3.23], "O44": [5.44, 11.03, 6.11], "O46": [8.64, 1.72, 9.8], "O47": [9.12, 10.43, 0.44], "O48": [9.21, 7.79, 10.21], "O53": [7.0, 7.03, 10.5], "O54": [10.88, 9.18, 8.62], "O57": [8.78, 1.36, 1.59], "O61": [10.12, 5.65, 8.94], "O64": [4.66, 1.51, 2.87], "O67": [11.39, 1.84, 1.3], "O68": [6.61, 0.35, 0.77], "O70": [7.07, 4.53, 9.39], "Ta85": [3.62, 2.97, 2.69], "Ta90": [10.18, 0.6, 0.42], "Ta100": [3.7, 2.03, 10.06], "Ta102": [11.02, 8.43, 10.43], "Cu106": [-1.16, 3.75, 0.84]}}, {"charge": "0", "unpaired_electrons": 1, "carriers": "on or beside the defect", "formation_energy_in_r2scan_ev": 2.36, "bonds_of_the_added_Cu": "O at 1.95, O at 1.97, O at 2.39 Å", "atoms_with_most_spin": [{"atom": "Ta90", "spin": 0.52, "from_the_added_atom_angstrom": 2.7, "bonds": "O at 1.88, O at 1.96, O at 1.96, O at 1.99, O at 2.17 Å"}, {"atom": "Cu106", "spin": 0.15}], "other_minima": [{"uncorrected_energy_over_this_in_hse06_ev": 0.06, "unpaired_electrons": 1}], "unpaired_electrons_tried_in_either_method": [1], "starts": {"HSE06": 2, "r²SCAN": 24}, "largest_force_ev_per_angstrom": 0.029, "relaxed_positions_of_atoms_that_moved_over_0.15_angstrom": {"O12": [9.13, 4.71, 0.4], "O16": [7.03, 3.36, 1.28], "O30": [5.94, 9.27, 0.51], "O32": [11.2, 0.74, 9.68], "O37": [3.31, 9.86, 1.37], "O46": [8.66, 1.76, 9.79], "O48": [9.14, 7.67, 9.92], "O53": [7.11, 6.88, 10.8], "O57": [8.77, 1.38, 1.59], "O64": [4.75, 1.49, 2.9], "O67": [11.61, 2.03, 1.45], "Ta90": [10.31, 1.04, 0.37], "Ta101": [5.09, 10.66, 1.36], "Cu106": [-1.04, 3.89, 0.88]}}, {"charge": "−1", "unpaired_electrons": 0, "carriers": "on or beside the defect", "lowest_of_the_charges_tried_at_fermi_levels": "above 4.31 eV", "formation_energy_in_r2scan_ev": 5.58, "correction_included_in_hse06_ev": -0.12, "bonds_of_the_added_Cu": "O at 2.07, O at 2.15, O at 2.35, Ta at 2.52 Å", "other_minima": [{"uncorrected_energy_over_this_in_hse06_ev": 0.17, "unpaired_electrons": 0}], "unpaired_electrons_tried_in_either_method": [0], "starts": {"HSE06": 2, "r²SCAN": 23}, "largest_force_ev_per_angstrom": 0.026, "relaxed_positions_of_atoms_that_moved_over_0.15_angstrom": {"O6": [0.09, 5.39, 7.25], "O11": [0.64, 4.19, 9.84], "O12": [9.03, 4.65, 0.36], "O15": [10.12, 8.58, 3.85], "O19": [8.13, 8.82, 1.99], "O23": [1.19, 1.81, 7.39], "O26": [4.14, 1.66, 5.58], "O30": [5.95, 9.24, 0.56], "O32": [11.24, 0.51, 9.68], "O37": [3.31, 9.8, 1.36], "O40": [1.87, 1.17, 10.27], "O42": [1.97, 0.29, 1.87], "O46": [8.64, 1.61, 9.79], "O48": [9.14, 7.66, 9.94], "O53": [7.09, 6.88, 10.79], "O56": [1.07, 7.4, 2.94], "O57": [8.85, 1.39, 1.58], "O60": [0.23, 10.72, 3.63], "O62": [2.49, 8.87, 4.57], "O64": [4.75, 1.49, 2.96], "O67": [11.64, 1.97, 1.51], "O68": [6.67, 0.22, 0.86], "O72": [2.12, 6.43, 8.6], "Ta78": [7.31, 1.83, 0.22], "Ta80": [9.72, 9.82, 2.37], "Ta81": [8.76, 1.83, 7.56], "Ta83": [0.6, 2.27, 9.24], "Ta90": [10.4, 1.08, 0.3], "Ta93": [3.2, 2.45, 6.99], "Ta96": [0.3, 5.82, 9.01], "Ta101": [5.07, 10.61, 1.41], "Cu106": [-1.18, 3.75, -0.21]}}]}